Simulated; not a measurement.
{"material": "amorphous Ta₀.₈Sr₀.₂O₂.₂ on GaN", "family": "amorphous insulators on GaN and silicon carbide", "design": {"channel": "GaN", "host": "Ta", "guest": "Sr", "share": 0.2, "nitrogen": 0}, "what": "one cell of amorphous Ta₀.₈Sr₀.₂O₂.₂", "formula": "Sr6Ta24O66", "method": "Quenched from the melt with the learned potential PET-MAD, which also gave the vibrations, and relaxed with its cell in r²SCAN (our DFT code). The gap with vibrations is from one snapshot, so its difference from the gap at rest is noisy. A gap is at Γ. It passes over one filled level for every 20 anions, and up to as many empty ones that are spread over fewer than ten atoms. The optical permittivity is from r²SCAN in VASP.", "check_against_measurements": {"summary": "Barriers for holes were compared with 18 photoemission values from three groups, mostly of simple oxides on GaN. A change of insulator within one group's values was 0.63 eV off, against 1.03 eV for predicting no change, but among the metal oxides alone it was hardly better than predicting no change. Barriers for electrons failed the same check (1.6 eV off, no better than no change), and oxynitrides, the interface's own dipole and the other properties are unchecked.", "properties": {"barrier for holes": {"bar": "missed, with an error in a change of 0.63 eV, where 0.5 was allowed and predicting no change gives 1.03", "least_change_taken_as_resolved": "0.65 eV"}}, "failed": {"barrier for electrons": "an error in a change of 1.63 eV, against a bar of 0.50 and 1.60 for predicting no change"}}, "known_limit": "Against 12 measured cases on GaN and SiC, ten of this method's conduction edges were within about 0.8 eV, as often high as low. MgO's was about 3 eV too low, and that of an oxide of Al and Ti 1.5 eV too high. So a change in the barrier for electrons between insulators was no better than predicting none.", "caveats": ["By our own rule, a cell is partly crystallised if its cations' strongest Bragg peak is over half a perfect crystal's. Glassy ones have 0.15 to 0.4 of it, and some lie between.", "The hybrid's gaps of these glasses can miss those of real films by about 2 eV either way. Silica's is 9.9 eV against a measured 8.9 (Afanas'ev and Stesmans, 2000), and MgO's barriers on GaN are 2.3 eV for holes and 0.1 for electrons, against a measured 1.2 and 2.8 (Supardan and colleagues, 2019)."], "quench_ps": 14.4, "partly_crystallised": false, "density_g_cm3": 7.087, "optical_permittivity_zz": 4.055, "gap_ev": {"r2scan": 4.036, "hse06": 5.101, "dielectric_dependent_pbe0": 5.837, "dielectric_dependent_pbe0_with_vibrations": 5.636}, "cations": {"Sr": {"anions_around": 6.833, "median_bond_angstrom": 2.569}, "Ta": {"anions_around": 5.958, "median_bond_angstrom": 1.987}}, "largest_force_left_ev_angstrom": 0.06, "structure_from_learned_potential": {"lattice_angstrom": [[11.333, 0.0, 0.0], [0.0, 11.333, 0.0], [0.0, 0.0, 11.333]], "sites_fractional": [["Ta", 0.0693, 0.2633, 0.458], ["Ta", 0.1726, 0.048, 0.8841], ["O", 0.0385, 0.9786, 0.5794], ["Sr", 0.3094, 0.562, 0.837], ["O", 0.5078, 0.8229, 0.0628], ["O", 0.8029, 0.0047, 0.9518], ["O", 0.2989, 0.9368, 0.4367], ["Ta", 0.7285, 0.6469, 0.8534], ["O", 0.8188, 0.1803, 0.7386], ["O", 0.1775, 0.1782, 0.3573], ["O", 0.6219, 0.6453, 0.258], ["O", 0.157, 0.42, 0.906], ["Ta", 0.9312, 0.8908, 0.8771], ["O", 0.6716, 0.6169, 0.6969], ["O", 0.7218, 0.1878, 0.1626], ["O", 0.5504, 0.5391, 0.4481], ["O", 0.5391, 0.3307, 0.5337], ["O", 0.4714, 0.8254, 0.5773], ["O", 0.3255, 0.7293, 0.3046], ["O", 0.9628, 0.212, 0.3092], ["Sr", 0.7565, 0.1635, 0.385], ["O", 0.7517, 0.4878, 0.5204], ["Ta", 0.4486, 0.3869, 0.3982], ["O", 0.0578, 0.4112, 0.4074], ["Ta", 0.0935, 0.3702, 0.7498], ["O", 0.6185, 0.7884, 0.8462], ["Ta", 0.4157, 0.0679, 0.3866], ["O", 0.4014, 0.0837, 0.563], ["O", 0.9622, 0.0546, 0.1397], ["O", 0.9297, 0.3778, 0.7575], ["Sr", 0.0784, 0.4966, 0.2088], ["Ta", 0.9088, 0.7416, 0.4018], ["Ta", 0.005, 0.8886, 0.1431], ["Ta", 0.0831, 0.1492, 0.2124], ["O", 0.5491, 0.0464, 0.0218], ["O", 0.6408, 0.2045, 0.8789], ["O", 0.1059, 0.2918, 0.1232], ["Ta", 0.4721, 0.8642, 0.8879], ["O", 0.057, 0.8099, 0.7806], ["O", 0.9338, 0.7452, 0.571], ["O", 0.0967, 0.7699, 0.4302], ["Ta", 0.7045, 0.1194, 0.005], ["Ta", 0.7795, 0.322, 0.8232], ["Ta", 0.2096, 0.8354, 0.3218], ["O", 0.3123, 0.4488, 0.4423], ["O", 0.1385, 0.2754, 0.6161], ["O", 0.3276, 0.1571, 0.9049], ["Ta", 0.075, 0.8262, 0.6204], ["O", 0.9311, 0.1967, 0.5333], ["O", 0.0832, 0.9277, 0.9808], ["O", 0.8871, 0.4563, 0.1195], ["O", 0.7472, 0.7257, 0.4373], ["O", 0.6467, 0.364, 0.7274], ["Ta", 0.5611, 0.6775, 0.1096], ["Ta", 0.7617, 0.3619, 0.1301], ["O", 0.4496, 0.5233, 0.6716], ["O", 0.3767, 0.0175, 0.2227], ["O", 0.4743, 0.9768, 0.7605], ["O", 0.2398, 0.799, 0.6123], ["O", 0.3887, 0.3714, 0.917], ["O", 0.2762, 0.432, 0.1024], ["Sr", 0.357, 0.6467, 0.5109], ["O", 0.9092, 0.8627, 0.2896], ["Ta", 0.3859, 0.0738, 0.0672], ["Ta", 0.8949, 0.0662, 0.6442], ["O", 0.0113, 0.0378, 0.8102], ["O", 0.2386, 0.9929, 0.7442], ["O", 0.1078, 0.7609, 0.1942], ["O", 0.4014, 0.2402, 0.1019], ["O", 0.1402, 0.9756, 0.2409], ["O", 0.8636, 0.7272, 0.8364], ["O", 0.3293, 0.9477, 0.9676], ["O", 0.2029, 0.116, 0.0639], ["O", 0.9016, 0.8194, 0.0361], ["O", 0.6211, 0.41, 0.0588], ["Ta", 0.5959, 0.48, 0.6166], ["Sr", 0.6806, 0.8375, 0.6179], ["Sr", 0.4703, 0.213, 0.7441], ["O", 0.724, 0.4035, 0.2943], ["O", 0.8396, 0.9262, 0.7371], ["O", 0.1515, 0.5074, 0.6945], ["O", 0.1282, 0.2171, 0.8644], ["O", 0.4501, 0.5816, 0.0329], ["O", 0.5688, 0.0367, 0.3837], ["O", 0.782, 0.0164, 0.54], ["Ta", 0.3603, 0.9314, 0.6265], ["Ta", 0.4427, 0.4113, 0.0772], ["O", 0.414, 0.2293, 0.3534], ["Ta", 0.7191, 0.5546, 0.3763], ["O", 0.768, 0.4863, 0.8775], ["Ta", 0.2321, 0.2924, 0.9926], ["O", 0.8926, 0.5951, 0.3295], ["O", 0.6937, 0.6566, 0.0228], ["O", 0.3744, 0.7605, 0.8244], ["O", 0.4761, 0.4386, 0.2414], ["O", 0.8183, 0.2668, 0.9833]]}, "structure_after_r2scan": {"lattice_angstrom": [[11.155, 0.075, 0.281], [0.075, 11.123, 0.22], [0.281, 0.22, 11.2]], "sites_fractional": [["Ta", 0.1385, 0.2826, 0.453], ["Ta", 0.1781, 0.0583, 0.878], ["O", 0.0541, 0.9261, 0.5956], ["Sr", 0.2968, 0.6057, 0.8366], ["O", 0.4985, 0.8385, 0.0641], ["O", 0.8107, 0.0015, 0.9686], ["O", 0.3176, 0.9081, 0.4342], ["Ta", 0.7069, 0.6425, 0.8836], ["O", 0.8465, 0.1925, 0.7175], ["O", 0.2168, 0.1801, 0.3335], ["O", 0.6103, 0.6821, 0.2683], ["O", 0.138, 0.448, 0.8983], ["Ta", 0.933, 0.8806, 0.8869], ["O", 0.6253, 0.6165, 0.7339], ["O", 0.7112, 0.1811, 0.1612], ["O", 0.5239, 0.5426, 0.4478], ["O", 0.539, 0.337, 0.5387], ["O", 0.4981, 0.8169, 0.5777], ["O", 0.3544, 0.7332, 0.2555], ["O", 0.9958, 0.2297, 0.34], ["Sr", 0.7935, 0.0561, 0.3327], ["O", 0.7258, 0.5217, 0.5296], ["Ta", 0.4789, 0.3672, 0.3854], ["O", 0.0969, 0.4351, 0.4038], ["Ta", 0.086, 0.4117, 0.7427], ["O", 0.6236, 0.8066, 0.8569], ["Ta", 0.4445, 0.047, 0.3799], ["O", 0.4105, 0.0652, 0.5481], ["O", 0.9611, 0.0545, 0.1731], ["O", 0.9243, 0.398, 0.7345], ["Sr", 0.047, 0.499, 0.1929], ["Ta", 0.9134, 0.724, 0.4115], ["Ta", 0.0163, 0.8832, 0.1483], ["Ta", 0.0888, 0.1548, 0.221], ["O", 0.5399, 0.0551, 0.0043], ["O", 0.6535, 0.1882, 0.85], ["O", 0.0828, 0.2934, 0.1143], ["Ta", 0.4811, 0.8927, 0.8845], ["O", 0.0656, 0.7878, 0.8061], ["O", 0.9345, 0.7119, 0.5786], ["O", 0.1212, 0.7371, 0.4287], ["Ta", 0.7035, 0.1209, 0.996], ["Ta", 0.7732, 0.3236, 0.8074], ["Ta", 0.2265, 0.8275, 0.319], ["O", 0.32, 0.3535, 0.4327], ["O", 0.1796, 0.3426, 0.6187], ["O", 0.3244, 0.1766, 0.8982], ["Ta", 0.0834, 0.7704, 0.6411], ["O", 0.0451, 0.172, 0.558], ["O", 0.0836, 0.9344, 0.9883], ["O", 0.8551, 0.4513, 0.1208], ["O", 0.7489, 0.7399, 0.4383], ["O", 0.6344, 0.3746, 0.7273], ["Ta", 0.4997, 0.6957, 0.1446], ["Ta", 0.7271, 0.3585, 0.1348], ["O", 0.4074, 0.5163, 0.6679], ["O", 0.3856, 0.0138, 0.2202], ["O", 0.5008, 0.9937, 0.748], ["O", 0.2545, 0.7662, 0.6207], ["O", 0.3665, 0.3979, 0.9162], ["O", 0.2438, 0.4403, 0.1055], ["Sr", 0.2671, 0.5565, 0.5067], ["O", 0.9232, 0.8619, 0.3095], ["Ta", 0.3773, 0.0872, 0.0679], ["Ta", 0.935, 0.0657, 0.6454], ["O", 0.021, 0.0336, 0.809], ["O", 0.2537, 0.0057, 0.7415], ["O", 0.1168, 0.7511, 0.1939], ["O", 0.3802, 0.2532, 0.1021], ["O", 0.1499, 0.967, 0.2523], ["O", 0.8488, 0.7244, 0.863], ["O", 0.3234, 0.9608, 0.9661], ["O", 0.1966, 0.1213, 0.0634], ["O", 0.9051, 0.8109, 0.0588], ["O", 0.5893, 0.3958, 0.053], ["Ta", 0.5697, 0.499, 0.6246], ["Sr", 0.6985, 0.8476, 0.6316], ["Sr", 0.4664, 0.2119, 0.7212], ["O", 0.6742, 0.4159, 0.296], ["O", 0.8499, 0.9285, 0.7499], ["O", 0.1178, 0.5707, 0.6837], ["O", 0.121, 0.2352, 0.8551], ["O", 0.4115, 0.6055, 0.0328], ["O", 0.5878, 0.9774, 0.3737], ["O", 0.8269, 0.0219, 0.536], ["Ta", 0.3717, 0.9011, 0.629], ["Ta", 0.4132, 0.4349, 0.0773], ["O", 0.498, 0.2076, 0.3337], ["Ta", 0.6942, 0.5751, 0.3744], ["O", 0.7621, 0.4821, 0.879], ["Ta", 0.2167, 0.3063, 0.982], ["O", 0.8767, 0.5862, 0.3293], ["O", 0.64, 0.6417, 0.0403], ["O", 0.3821, 0.8012, 0.7992], ["O", 0.4469, 0.4727, 0.2409], ["O", 0.8021, 0.2707, 0.9748]]}, "run_times": ["r²SCAN and HSE06 on the channel's crystal in our DFT code (4 atoms): 11 s on 16 vCPUs (Intel Xeon).", "melt, quench and vibrations of the glass with PET-MAD, 6 runs (96 atoms): 1,939 to 2,238 s each on 4 vCPUs (AMD EPYC).", "r²SCAN relaxation of the glass in our DFT code, 6 runs (96 atoms): 175 to 608 s each on 16 vCPUs (AMD EPYC, Intel Xeon).", "levels of the glass in our DFT code, once with HSE06 and twice with dielectric-dependent PBE0, 6 runs (96 atoms): 215 to 542 s each on 16 vCPUs (AMD EPYC, Intel Xeon).", "melt and quench of the insulator on the channel with PET-MAD, 10 runs (273 atoms): 1,073 to 4,986 s each on 16 vCPUs (AMD EPYC).", "r²SCAN relaxation of the stack in our DFT code, 10 runs (363 atoms): 387 to 642 s each on 16 vCPUs (AMD EPYC, Intel Xeon)."]}